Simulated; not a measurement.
{"formula": "KNaFeSi4O10", "space_group": "P-1", "property": "band gap and magnetic moments under pressure", "method": {"name": "r²SCAN+U (U = 2.5 eV on Fe), from cells of slightly less and more volume with the shape and atoms relaxed, at 0 K", "program": "dft", "known_error": "In our tests of r²SCAN on nine mostly stiff crystals without moments, the gap's dE/d ln V was on average 1.0 eV from the measured one and its dE/dP 7 meV per GPa, though a soft crystal's error per GPa can be many times that, and those tests say nothing of a magnet's slopes."}, "notes": ["The remaining notes are on the crystal's structure and ground state.", "In our tests on oxides, the gap in r²SCAN with a U missed measured ones by 0.5 eV on average, and was about as often too wide as too narrow.", "r²SCAN+U can choose the wrong magnetic order, or give one to a crystal that really has none."], "caution": "The crystal's structure or ground state is in some doubt; see the notes after the results.", "values": {"gap_slope_with_pressure_meV_per_GPa": null, "gap_slope_with_log_volume_eV": null, "least_direct_gap_slope_with_log_volume_eV": null, "log_moment_slope_with_log_volume": null, "hydrostatic_bulk_modulus_GPa": null}, "structure": {"cell": {"a": 6.99, "b": 8.118, "c": 9.952, "alpha": 104.68, "beta": 101.24, "gamma": 114.37}, "sites": [["K", "2i", 0.1742, 0.3067, 0.0096], ["Na", "2i", 0.2485, 0.7823, 0.4093], ["Fe", "2i", 0.2503, 0.1992, 0.5918], ["Si", "2i", 0.1024, 0.8674, 0.7283], ["Si", "2i", 0.2537, 0.5847, 0.7849], ["Si", "2i", 0.3275, 0.1278, 0.2709], ["Si", "2i", 0.424, 0.8051, 0.1316], ["O", "2i", 0.0853, 0.908, 0.5797], ["O", "2i", 0.0865, 0.6561, 0.7115], ["O", "2i", 0.0946, 0.1296, 0.2079], ["O", "2i", 0.147, 0.355, 0.7173], ["O", "2i", 0.2789, 0.9175, 0.1592], ["O", "2i", 0.2925, 0.648, 0.9618], ["O", "2i", 0.3323, 0.0372, 0.8639], ["O", "2i", 0.3941, 0.1458, 0.4377], ["O", "2i", 0.4371, 0.6981, 0.2427], ["O", "2i", 0.4934, 0.6991, 0.7651]], "relaxed_in": "r²SCAN+U (U = 2.5 eV on Fe)", "starting_structure": "a measured one from the Crystallography Open Database"}, "ground_state": {"method": "r²SCAN+U", "program": "dft", "energy_above_hull_meV_per_atom": 0, "band_gap_eV": 2.65, "magnetic_order": "ferromagnetic", "kind_of_order_is_decided_in_this_method": false}, "notes_on_the_results": {"notes": ["Under pressure the structure rearranges, with atoms moving by up to 0.12 Å, so the numbers that follow may be far off, and don't count as results. With 2% less and more volume (steps of 0.02 in ln V), and the shape and atoms relaxed, in the same magnetic order, the pressure changes by +0.85 and −0.88 GPa, which is a bulk modulus of 43.1 GPa. Each 1% of volume changes a by 0.10%, b by 0.62% and c by 0.06%, and the angles too. The r²SCAN+U gap changes by +4 meV when squeezed and by +3 meV when stretched, so dE/d ln V is −0.03 eV and dE/dP is 0.6 meV per GPa. The least direct gap changes by −8 meV when squeezed and by +12 meV when stretched, so its dE/d ln V is 0.49 eV and its dE/dP is −11.4 meV per GPa. The integral of the spin density's size, which is 0.24 μB per atom, changes by +0.01% when squeezed and by −0.01% when stretched, so d ln m/d ln V is 0.00. The net moment doesn't change.", "The remaining notes are on the crystal's structure and ground state.", "The lowest calculated mixture of competing phases rests on the fitted energy of Fe, with which that metal's compounds are usually off by 0.1 eV for each of its atoms, and seldom by over 0.3. Alloys and other metal-rich compounds of Fe are left out in r²SCAN+U, and one of them might lower the mixture.", "The magnetic order is undecided, since the lowest states are too close to rank with confidence."]}, "run_times": {"this_property": ["r²SCAN+U relaxation in a fixed cell, 11 runs (34 atoms, 100 k-points, spin-polarised): from 93 s (3 steps) to 3.8 min (6 steps) on 16 vCPUs (AMD EPYC), summing to 29 min.", "r²SCAN+U single point with band energies, 3 runs (34 atoms, 100 k-points, spin-polarised): from 75 s (bands at 53 k-points) to 87 s (bands at 77 k-points) on 16 vCPUs (AMD EPYC), summing to 4.0 min.", "Together these used 8.9 vCPU-hours."]}}